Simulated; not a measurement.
{"formula": "KLiSrI4", "space_group": "P2_1/m", "property": "electric field gradients and quadrupole couplings", "method": {"name": "r²SCAN+rVV10", "program": "dft", "known_error": "In our tests on 74 crystals, 83 quadrupole couplings of various elements lay typically 10% from the measured ones, and within 25% four times in five, though small ones can be far off."}, "notes": ["The gradients are for atoms at rest. Vzz is the tensor's principal value of largest size. A coupling is the size of eQVzz/h, for the isotope's tabulated quadrupole moment Q (Stone, IAEA, INDC(NDS)-0833, 2021). A site's number counts its element's sites in the structure's order.", "Spin–orbit coupling is left out, which can move the gradients at and beside I. In our tests it moved some heavy elements' by next to nothing, and Bi's in Bi₂Se₃ by over half.", "The remaining notes are on the crystal's structure and ground state.", "The gap of a halide in r²SCAN+rVV10 is typically 25 to 35% too narrow, by our tests.", "With spin–orbit coupling a gap in r²SCAN+rVV10 is usually too narrow, so it needn't be nearer the real one than the gap without."], "caution": "Some of these results are doubtful; see the notes after them.", "values": {"sites": {"K": {"Vzz_1e21_V_per_m2": -0.77, "asymmetry": 0.99, "isotope": "39K", "quadrupole_coupling_size_MHz": 1.13, "highest_NQR_line_MHz": 0.65}, "Li": {"Vzz_1e21_V_per_m2": -0.029, "asymmetry": 0.59, "isotope": "7Li", "quadrupole_coupling_size_MHz": 0.028, "highest_NQR_line_MHz": 0.015}, "Sr": {"Vzz_1e21_V_per_m2": 4.03, "asymmetry": 0.6, "isotope": "87Sr", "quadrupole_coupling_size_MHz": 29.7, "highest_NQR_line_MHz": 4.8}, "I1": {"Vzz_1e21_V_per_m2": -3.85, "asymmetry": 0.43, "Vzz_axis": "along b", "isotope": "127I", "quadrupole_coupling_size_MHz": 64.0, "highest_NQR_line_MHz": 18.6}, "I2": {"Vzz_1e21_V_per_m2": -7.94, "asymmetry": 0.25, "Vzz_axis": "along b", "isotope": "127I", "quadrupole_coupling_size_MHz": 132, "highest_NQR_line_MHz": 39.1}, "I3": {"Vzz_1e21_V_per_m2": -7.78, "asymmetry": 0.08, "Vzz_axis": "towards a neighbouring Li", "isotope": "127I", "quadrupole_coupling_size_MHz": 129, "highest_NQR_line_MHz": 38.8}}}, "structure": {"cell": {"a": 7.619, "b": 7.927, "c": 9.391, "beta": 108.1}, "sites": [["K", "2e", 0.2314, 0.25, 0.0556], ["Li", "2e", 0.7644, 0.25, 0.6881], ["Sr", "2e", 0.2284, 0.25, 0.5577], ["I", "2e", 0.5554, 0.25, 0.4], ["I", "2e", 0.5658, 0.25, 0.8766], ["I", "4f", 0.0124, 0.5058, 0.7331]], "relaxed_in": "r²SCAN+rVV10", "starting_structure": "a calculated one from the Alexandria database"}, "ground_state": {"method": "r²SCAN+rVV10", "program": "dft", "energy_above_hull_meV_per_atom": 31, "magnetic_order": "none"}, "notes_on_the_results": {"notes": ["By Löwdin's projections, I1's p orbital along the axis of Vzz holds 1.87 electrons, and the two across it 1.84 each on average; I2's p orbital along the axis of Vzz holds 1.91 electrons, and the two across it 1.85 each on average; I3's p orbital along the axis of Vzz holds 1.87 electrons, and the two across it 1.83 each on average. These counts move charge from anions to cations, so they compare only between sites with like neighbours, and to about 0.03 electron. In our tests an imbalance of under 0.2 electron followed the gradient poorly.", "Where the asymmetry is near 1, Vzz's sign and axis say little."]}, "run_times": {"this_property": ["r²SCAN+rVV10 single point with electric field gradients (14 atoms, 72 k-points): 19 s on 16 vCPUs (Intel Xeon).", "r²SCAN+rVV10 single point (14 atoms, 72 k-points): 10 s on 16 vCPUs (AMD EPYC).", "Together these used 7.7 vCPU-minutes."]}}